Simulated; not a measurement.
{"subject": "A step of wet etching: the Si–C bond of Si(OH)₃–C₂H₅, attacked in water by H₃O⁺ (hydrolysis), with 3 further water molecules", "context": "The cluster is a free molecule that stands for one site of a low-k film, as made or after a plasma, with no lattice to hold it. The etchant is met in acid baths. Clusters and etchants are crossed systematically, so this needn't be a workable etch, and one step's rate isn't a film's etch rate.", "cluster_smiles": "C[CH2:2][Si:1](O)(O)O", "etchant_smiles": "[OH3+:3]", "numbered_atoms": "1 is the centre, 2 leaves it, and 3 or an atom like it attacks. Protons on N, O, S and halogens are free to move, so the names are of the starting forms.", "total_charge": 1, "method": {"search": "A learned potential (OrbMol-v2), with a correction for the solvent that we fitted to DFT, searched at random for the complexes, intermediates and saddles, with protons passing directly or by way of the other molecules. It kept only paths on which the named etchant breaks the named bond, though a water may bind the centre too, and which leave the cluster's other bonds whole. So an attack by another of the molecules, on another bond or on a capping group may be faster. Most of that search ran on a quicker network that we taught to copy the potential, which then refined the lowest. All structures are closed shells, so no path by way of radicals, or of the solid's own electrons and holes, was searched.", "structures_and_vibrations": "B3LYP-D4 in PySCF, in a C-PCM continuum of water with SMD's radii (but at least 2 Å for metals), then converged the lowest candidates, followed each saddle downhill to both its ends by relaxations in short steps, and gave the vibrations, by differences of its forces. Its basis is def2-SVP on H to F, and def2-TZVP on heavier atoms without the main groups' f functions, with diffuse functions on N, chalcogens and halogens. Every structure, vibration and energy here is from DFT or beyond. ", "energies": "Final energies are single points by PySCF, in the def2-TZVPD basis with density fitting, in SMD's continuum of water at 25 °C, with SMD18's radii for Br and I and at least 2 Å for each metal. Elements past Kr have def2's scalar-relativistic core potentials, and there is no other relativity, no spin–orbit coupling and no counterpoise correction. The second continuum is C-PCM, with 1.2 times the van der Waals radii (1.32 Å for H, and at least 2.4 Å for metals) and no surface tensions. The values in a vacuum are on the same structures. There most ions with two or more negative charges don't bind their last electrons, which only the basis holds in. CCSD(T) is a composite estimate of its basis limit in a vacuum, with ωB97M-V's solvation energy added: Hartree–Fock in quadruple zeta, MP2's correlation extrapolated from triple and quadruple zeta (both by PySCF), and Psi4's DLPNO-CCSD(T) less its local MP2 in triple zeta, with its normal cut-offs, but for a tight one on pairs and looser ones on triples. The bases are jun-cc-pV(n+d)Z for H, B to F and Al to Cl, cc-pwCVnZ for the d block, and aug-cc-pwCVnZ less its highest diffuse shell for the heavier p block, with core potentials from Cu on. The d block's outer cores and the heavier p block's d shells are correlated, and other cores are frozen. On 14 small reactions of ours, the local approximation was 0.014 eV (0.6% of their mean size) from canonical CCSD(T) on average, and at most 0.04 eV (3%), and bound every complex a little too weakly.", "charges_and_bond_orders": "Charges, Wiberg's bond orders (both in intrinsic atomic orbitals) and frontier levels are ωB97M-V's in SMD. Atoms are numbered by their lines in that point's own structure, and angles are in degrees.", "free_energies": "A free energy adds to each method's energy the zero-point and thermal terms of a rigid rotor and harmonic oscillator, with Grimme's free-rotor entropy for soft modes, at 1 mol/L. Each state is the lowest arrangement that was found for it, with no symmetry number or entropy of conformers, so values are for one bond. Changes of conformer and of hydrogen bonds, the moves of protons away from an intermediate's centre or within the reactants' and products' complexes, and a metal's uptake of water are all taken to be fast.", "barriers_and_rates": "The barrier is the largest rise in free energy along the path, from the separate reactants, their complex, or any intermediate that is reached before that rise's top. B3LYP-D4, with estimated thermal terms, judges which minima off the path are so reached. But where such a minimum seemed deep enough to raise the barrier, and its way in lay within about 30 kJ/mol of that top, ωB97M-V at 25 °C settles it for all methods. Every method's barrier is along the path that is lowest by ωB97M-V, which needn't be its own lowest. Rates are Eyring's, with no tunnelling or recrossing. The continuum is that of pure water at 25 °C at every temperature, which is a rough stand-in for a hot or concentrated bath, and its own entropy is counted in the energy. Bringing molecules together costs a gas's entropy here, so a barrier from the separate reactants probably grows too fast with temperature, by roughly 15 kJ/mol in 100 K, and these rates give no reliable activation energy."}, "known_errors": "These calculations missed their check against measurements, in every method. On 31 measured rates of molecules in water, ωB97M-V's barriers are 13 kJ/mol (17%) off on average, which is over a hundredfold in rate. It orders 49 of 53 clearly different pairs of molecules' rates rightly, but its differences are about as far off as the measured ones are large. Against 19 etch rates of Si, Ge and their compounds, each taken as one site's barrier, it's 27 kJ/mol (30%) off, and orders only 16 of 21 clear pairs rightly, so it doesn't predict selectivities. Its 22 activation energies are 30 kJ/mol (51%) too low on average. No molecule tested an oxidation, fluoride's attack on Si, or any bond of Si or Ge but Si–O, and nothing tested HfO₂, ZrO₂, a low-k film or any III–V compound but AlN. H₃O⁺ has to stay beside the bond, and one of its own few waters attacks, so its barrier is probably higher than in a bath. Water's own path also runs in such a bath, so a barrier above water's doesn't mean that this etchant slows the step. In our own tests, three new searches in place of the one, with an earlier and less thorough way of following them up, moved 102 barriers by 4 kJ/mol (6%) on average, 13 of them by over 10, and by at most 26. Converging and vibrating the structures again in a triple-zeta basis on every atom moved 21 smaller cases' barriers by 1.2 kJ/mol (1.4%) on average, and by at most 4. The forces leave out the grid's response. Adding it, on a finer grid, moved 34 structures' free energies by 0.3 kJ/mol on average (0.4% of a typical barrier), and by at most 3.", "separate_reactants": {"about": "The zero of every level is the cluster alone at 1 mol/L, and the etchant together with its waters at 1 mol/L, each in the continuum.", "cluster": {"centre": "Si3", "centre's_charge": 1.85, "centre's_neighbours": [{"atoms": "Si3–C2", "group": "CH₂(C), which leaves", "length_ang": 1.85, "bond_order": 0.78, "charge": -0.76}, {"atoms": "Si3–O4", "group": "OH", "length_ang": 1.651, "bond_order": 0.74, "charge": -0.92, "hydrogen_bonds_accepted": 0, "angle_from_the_leaving_atom": 114}, {"atoms": "Si3–O5", "group": "OH", "length_ang": 1.651, "bond_order": 0.75, "charge": -0.92, "hydrogen_bonds_accepted": 0, "angle_from_the_leaving_atom": 107}, {"atoms": "Si3–O6", "group": "OH", "length_ang": 1.65, "bond_order": 0.74, "charge": -0.91, "hydrogen_bonds_accepted": 0, "angle_from_the_leaving_atom": 114}], "highest_filled_eV": -10.55, "lowest_empty_eV": 0.738}, "etchant_with_its_waters": {"molecules": "H₃O⁺ + 3 H₂O", "highest_filled_eV": -12.24, "imaginary_modes_counted_as_real_per_cm": ["30i"]}}, "mechanism": "dissociative: the bond breaks before the new group binds", "lowest_path_found": [{"point": "the reactants' complex", "molecules": "SiC₂H₈O₃ + H₃O⁺ + 3 H₂O", "free_energy_at_25_C_kJ_per_mol": {"ωB97M-V": 28.8, "PBE0-D3(BJ)": 21.0, "r²SCAN-D4": 21.5, "LC-ωPBE-D3(BJ)": 29.7, "CCSD(T)": 31.0, "ωB97M-V in C-PCM": 25.0}, "energy_without_thermal_terms_by_ωB97M-V_kJ_per_mol": -41.0, "centre": "Si3", "centre's_charge": 1.85, "centre's_neighbours": [{"atoms": "Si3–C2", "group": "CH₂(C), which leaves", "length_ang": 1.848, "bond_order": 0.79, "charge": -0.74}, {"atoms": "Si3–O4", "group": "OH", "length_ang": 1.629, "bond_order": 0.8, "charge": -0.92, "hydrogen_bonds_accepted": 0, "angle_from_the_leaving_atom": 109}, {"atoms": "Si3–O5", "group": "OH", "length_ang": 1.664, "bond_order": 0.7, "charge": -0.88, "hydrogen_bonds_accepted": 1, "angle_from_the_leaving_atom": 112}, {"atoms": "Si3–O6", "group": "OH", "length_ang": 1.66, "bond_order": 0.7, "charge": -0.88, "hydrogen_bonds_accepted": 1, "angle_from_the_leaving_atom": 113}]}, {"point": "saddle 1", "what": "Between the two ends of its descents, Si3–C2 breaks and H21 moves from O7 to C2.", "unstable_mode_per_cm": "686i", "that_mode_mostly_changes": ["O7–H21", "C2–H21"], "free_energy_at_25_C_kJ_per_mol": {"ωB97M-V": 171.1, "PBE0-D3(BJ)": 161.9, "r²SCAN-D4": 152.9, "LC-ωPBE-D3(BJ)": 173.4, "CCSD(T)": 179.3, "ωB97M-V in C-PCM": 166.8}, "energy_without_thermal_terms_by_ωB97M-V_kJ_per_mol": 111.8, "centre": "Si3", "centre's_charge": 1.92, "centre's_neighbours": [{"atoms": "Si3–C2", "group": "CH₃(C), which leaves", "length_ang": 2.014, "bond_order": 0.43, "charge": -0.73}, {"atoms": "Si3–O4", "group": "OH", "length_ang": 1.624, "bond_order": 0.79, "charge": -0.9, "hydrogen_bonds_accepted": 0, "angle_from_the_leaving_atom": 103}, {"atoms": "Si3–O5", "group": "OH", "length_ang": 1.609, "bond_order": 0.83, "charge": -0.92, "hydrogen_bonds_accepted": 0, "angle_from_the_leaving_atom": 109}, {"atoms": "Si3–O6", "group": "OH", "length_ang": 1.607, "bond_order": 0.83, "charge": -0.92, "hydrogen_bonds_accepted": 0, "angle_from_the_leaving_atom": 109}], "other_changing_bonds": [{"atoms": "C2–H21", "length_ang": 1.261, "bond_order": 0.53}, {"atoms": "O7–H21", "length_ang": 1.468, "bond_order": 0.22}]}, {"point": "intermediate 1", "what": "an intermediate with the bond broken and nothing in its place", "molecules": "SiH₃O₃⁺ + C₂H₆ + 4 H₂O", "free_energy_at_25_C_kJ_per_mol": {"ωB97M-V": 127.8, "PBE0-D3(BJ)": 122.8, "r²SCAN-D4": 113.7, "LC-ωPBE-D3(BJ)": 134.7, "CCSD(T)": 134.2, "ωB97M-V in C-PCM": 121.1}, "energy_without_thermal_terms_by_ωB97M-V_kJ_per_mol": 76.9, "centre": "Si3", "centre's_charge": 1.97, "centre's_neighbours": [{"atoms": "Si3–C2", "group": "CH₃(C), which leaves", "length_ang": 2.782, "bond_order": 0.07, "charge": -0.44}, {"atoms": "Si3–O4", "group": "OH", "length_ang": 1.577, "bond_order": 0.93, "charge": -0.9, "hydrogen_bonds_accepted": 0, "angle_from_the_leaving_atom": 106}, {"atoms": "Si3–O5", "group": "OH", "length_ang": 1.569, "bond_order": 0.96, "charge": -0.91, "hydrogen_bonds_accepted": 0, "angle_from_the_leaving_atom": 89}, {"atoms": "Si3–O6", "group": "OH", "length_ang": 1.572, "bond_order": 0.95, "charge": -0.91, "hydrogen_bonds_accepted": 0, "angle_from_the_leaving_atom": 92}], "imaginary_modes_counted_as_real_per_cm": ["9i"]}, {"point": "held point 1", "what": "No lower saddle was found for this part, in which Si3–O10 forms. In its place this is the structure relaxed with Si3–O10 held apart, from which DFT falls to the bonded side when it's let go.", "force_left_on_that_bond_eV_per_ang": 0.1, "free_energy_at_25_C_kJ_per_mol": {"ωB97M-V": 144.0, "PBE0-D3(BJ)": 142.9, "r²SCAN-D4": 132.6, "LC-ωPBE-D3(BJ)": 153.8, "CCSD(T)": 148.2, "ωB97M-V in C-PCM": 136.6}, "energy_without_thermal_terms_by_ωB97M-V_kJ_per_mol": 94.5, "centre": "Si3", "centre's_charge": 2.0, "centre's_neighbours": [{"atoms": "Si3–C2", "group": "CH₃(C), which leaves", "length_ang": 3.866, "bond_order": 0, "charge": -0.47}, {"atoms": "Si3–O4", "group": "OH", "length_ang": 1.576, "bond_order": 0.95, "charge": -0.89, "hydrogen_bonds_accepted": 0, "angle_from_the_leaving_atom": 131}, {"atoms": "Si3–O5", "group": "OH", "length_ang": 1.568, "bond_order": 0.97, "charge": -0.9, "hydrogen_bonds_accepted": 0, "angle_from_the_leaving_atom": 66}, {"atoms": "Si3–O6", "group": "OH", "length_ang": 1.562, "bond_order": 1.0, "charge": -0.89, "hydrogen_bonds_accepted": 0, "angle_from_the_leaving_atom": 80}, {"atoms": "Si3–O10", "group": "OH₂", "length_ang": 3.367, "bond_order": 0, "charge": -0.76, "hydrogen_bonds_accepted": 1, "angle_from_the_leaving_atom": 60}], "other_imaginary_modes_counted_as_real_per_cm": ["15i"]}, {"point": "the products' complex", "molecules": "SiH₄O₄ + C₂H₆ + H₃O⁺ + 2 H₂O", "free_energy_at_25_C_kJ_per_mol": {"ωB97M-V": -58.3, "PBE0-D3(BJ)": -55.6, "r²SCAN-D4": -64.0, "LC-ωPBE-D3(BJ)": -53.5, "CCSD(T)": -58.7, "ωB97M-V in C-PCM": -50.0}, "energy_without_thermal_terms_by_ωB97M-V_kJ_per_mol": -120.2, "centre": "Si3", "centre's_charge": 1.97, "centre's_neighbours": [{"atoms": "Si3–C2", "group": "CH₃(C), which leaves", "length_ang": 4.278, "bond_order": 0, "charge": -0.48}, {"atoms": "Si3–O4", "group": "OH", "length_ang": 1.63, "bond_order": 0.76, "charge": -0.91, "hydrogen_bonds_accepted": 0}, {"atoms": "Si3–O5", "group": "OH", "length_ang": 1.632, "bond_order": 0.76, "charge": -0.91, "hydrogen_bonds_accepted": 0}, {"atoms": "Si3–O6", "group": "OH", "length_ang": 1.658, "bond_order": 0.68, "charge": -0.87, "hydrogen_bonds_accepted": 1}, {"atoms": "Si3–O8", "group": "OH", "length_ang": 1.619, "bond_order": 0.78, "charge": -0.93, "hydrogen_bonds_accepted": 0}], "imaginary_modes_counted_as_real_per_cm": ["40i", "14i"]}], "barrier": {"at_25_C_kJ_per_mol": {"ωB97M-V": 171.1, "PBE0-D3(BJ)": 161.9, "r²SCAN-D4": 152.9, "LC-ωPBE-D3(BJ)": 173.4, "CCSD(T)": 179.3, "ωB97M-V in C-PCM": 166.8}, "range_over_the_methods_kJ_per_mol": 26.4, "that_range_as_percent_of_ωB97M-V's_barrier": 15, "by_ωB97M-V_it_runs": "from the separate reactants to saddle 1", "its_parts_by_ωB97M-V_kJ_per_mol": {"energy_in_a_vacuum": 59.4, "the_continuum": 52.4, "zero_point_energy": 2.2, "thermal_enthalpy": -4.4, "minus_T_times_entropy": 61.5}, "the_same_rise_by_the_structures'_B3LYP-D4_kJ_per_mol": 167.7}, "rates": [{"celsius": 25, "barrier_by_ωB97M-V_kJ_per_mol": 171.1, "log10_of_the_rate_per_second_with_1_mol_per_L_of_etchant": {"ωB97M-V": -17.2, "PBE0-D3(BJ)": -15.6, "r²SCAN-D4": -14.0, "LC-ωPBE-D3(BJ)": -17.6, "CCSD(T)": -18.6, "ωB97M-V in C-PCM": -16.4}, "log10_of_the_dilute_rate_constant_from_the_separate_reactants_by_ωB97M-V_L_per_mol_s": -17.2}, {"celsius": 80, "barrier_by_ωB97M-V_kJ_per_mol": 181.9, "log10_of_the_rate_per_second_with_1_mol_per_L_of_etchant": {"ωB97M-V": -14.0, "PBE0-D3(BJ)": -12.7, "r²SCAN-D4": -11.3, "LC-ωPBE-D3(BJ)": -14.4, "CCSD(T)": -15.3, "ωB97M-V in C-PCM": -13.4}}, {"celsius": 160, "barrier_by_ωB97M-V_kJ_per_mol": 197.5, "log10_of_the_rate_per_second_with_1_mol_per_L_of_etchant": {"ωB97M-V": -10.9, "PBE0-D3(BJ)": -9.7, "r²SCAN-D4": -8.7, "LC-ωPBE-D3(BJ)": -11.1, "CCSD(T)": -11.8, "ωB97M-V in C-PCM": -10.3}}], "another_path": {"mechanism": "direct: no adduct of the new group was found to lie on the path", "points": ["the reactants' complex", {"point": "saddle 2", "what": "Between the two ends of its descents, H19 moves from O7 to O9 and H24 moves from O9 to C2.", "unstable_mode_per_cm": "410i", "that_mode_mostly_changes": ["O9–H24", "C2–H24"], "free_energy_at_25_C_kJ_per_mol": {"ωB97M-V": 180.6, "PBE0-D3(BJ)": 174.5, "r²SCAN-D4": 165.1, "LC-ωPBE-D3(BJ)": 183.8, "CCSD(T)": 189.5, "ωB97M-V in C-PCM": 178.7}, "energy_without_thermal_terms_by_ωB97M-V_kJ_per_mol": 125.2, "centre": "Si3", "centre's_charge": 1.94, "centre's_neighbours": [{"atoms": "Si3–C2", "group": "CH₃(C), which leaves", "length_ang": 2.024, "bond_order": 0.41, "charge": -0.72}, {"atoms": "Si3–O4", "group": "OH", "length_ang": 1.594, "bond_order": 0.86, "charge": -0.92, "hydrogen_bonds_accepted": 0, "angle_from_the_leaving_atom": 110}, {"atoms": "Si3–O5", "group": "OH", "length_ang": 1.619, "bond_order": 0.8, "charge": -0.89, "hydrogen_bonds_accepted": 0, "angle_from_the_leaving_atom": 102}, {"atoms": "Si3–O6", "group": "OH", "length_ang": 1.619, "bond_order": 0.78, "charge": -0.88, "hydrogen_bonds_accepted": 1, "angle_from_the_leaving_atom": 109}], "other_changing_bonds": [{"atoms": "C2–H24", "length_ang": 1.228, "bond_order": 0.58}, {"atoms": "O9–H24", "length_ang": 1.542, "bond_order": 0.18}]}, {"point": "intermediate 2", "what": "an intermediate with the bond whole", "molecules": "SiC₂H₉O₃⁺ + 4 H₂O", "free_energy_at_25_C_kJ_per_mol": {"ωB97M-V": 168.9, "PBE0-D3(BJ)": 168.1, "r²SCAN-D4": 157.0, "LC-ωPBE-D3(BJ)": 178.5, "CCSD(T)": 174.1, "ωB97M-V in C-PCM": 163.6}, "energy_without_thermal_terms_by_ωB97M-V_kJ_per_mol": 112.2, "centre": "Si3", "centre's_charge": 1.99, "centre's_neighbours": [{"atoms": "Si3–C2", "group": "CH₃(C), which leaves", "length_ang": 2.514, "bond_order": 0.13, "charge": -0.44}, {"atoms": "Si3–O4", "group": "OH", "length_ang": 1.59, "bond_order": 0.87, "charge": -0.86, "hydrogen_bonds_accepted": 0, "angle_from_the_leaving_atom": 94}, {"atoms": "Si3–O5", "group": "OH", "length_ang": 1.566, "bond_order": 0.96, "charge": -0.9, "hydrogen_bonds_accepted": 0, "angle_from_the_leaving_atom": 112}, {"atoms": "Si3–O6", "group": "OH", "length_ang": 1.591, "bond_order": 0.86, "charge": -0.87, "hydrogen_bonds_accepted": 0, "angle_from_the_leaving_atom": 93}]}, {"point": "saddle 3", "what": "Between the two ends of its descents, Si3–O10 forms, Si3–C2 breaks and H26 moves from O10 to O9.", "unstable_mode_per_cm": "124i", "that_mode_mostly_changes": ["Si3–O10"], "free_energy_at_25_C_kJ_per_mol": {"ωB97M-V": 184.2, "PBE0-D3(BJ)": 189.4, "r²SCAN-D4": 174.1, "LC-ωPBE-D3(BJ)": 200.1, "CCSD(T)": 190.6, "ωB97M-V in C-PCM": 176.9}, "energy_without_thermal_terms_by_ωB97M-V_kJ_per_mol": 120.9, "centre": "Si3", "centre's_charge": 1.96, "centre's_neighbours": [{"atoms": "Si3–C2", "group": "CH₃(C), which leaves", "length_ang": 2.601, "bond_order": 0.12, "charge": -0.4}, {"atoms": "Si3–O4", "group": "OH", "length_ang": 1.606, "bond_order": 0.84, "charge": -0.87, "hydrogen_bonds_accepted": 0, "angle_from_the_leaving_atom": 85}, {"atoms": "Si3–O5", "group": "OH", "length_ang": 1.578, "bond_order": 0.94, "charge": -0.88, "hydrogen_bonds_accepted": 0, "angle_from_the_leaving_atom": 119}, {"atoms": "Si3–O6", "group": "OH", "length_ang": 1.599, "bond_order": 0.85, "charge": -0.87, "hydrogen_bonds_accepted": 0, "angle_from_the_leaving_atom": 100}, {"atoms": "Si3–O10", "group": "OH₂", "length_ang": 2.668, "bond_order": 0.1, "charge": -0.76, "hydrogen_bonds_accepted": 1, "angle_from_the_leaving_atom": 75}]}, "the products' complex"], "barrier_at_25_C_kJ_per_mol": {"ωB97M-V": 184.2, "PBE0-D3(BJ)": 189.4, "r²SCAN-D4": 174.1, "LC-ωPBE-D3(BJ)": 200.1, "CCSD(T)": 190.6, "ωB97M-V in C-PCM": 178.7}}, "net_reaction": {"about": "That bond's reaction with the neutral reagent, between separate molecules in the continuum with no explicit water, each at 1 mol/L but for water, which is pure. Against eight measured equilibria, ωB97M-V's net reactions are 28 kJ/mol (109%) too favourable for the four in which HF replaces a borate's OH, and 6 (47%) off on average for the rest.", "smiles": "CC[Si](O)(O)O + O >> CC + O[Si](O)(O)O", "free_energy_at_25_C_kJ_per_mol": {"ωB97M-V": -106.8, "PBE0-D3(BJ)": -101.6, "r²SCAN-D4": -111.6, "LC-ωPBE-D3(BJ)": -101.7, "CCSD(T)": -107.7, "ωB97M-V in C-PCM": -113.2}, "energy_without_thermal_terms_by_ωB97M-V_kJ_per_mol": -96.1}, "other_saddles_or_held_points": {"about": "These are the structures' own B3LYP-D4 energies, with no thermal terms, above the reactants' complex. None is on the paths above.", "list": [{"between": ["the products' complex", "an intermediate with the bond broken and nothing in its place"], "is_a_saddle": true, "energy_kJ_per_mol": 136.7, "changing_bonds_ang": ["Si–O 3.22", "O–H 1.45", "O–H 1.05"]}, {"between": ["the reactants' complex", "an intermediate with the bond broken and nothing in its place"], "is_a_saddle": true, "energy_kJ_per_mol": 167.6, "changing_bonds_ang": ["C–Si 2.00", "C–H 1.28", "O–H 1.42"]}]}, "starts_in_the_search": 9139, "series": ["Si(OH)₃ bound to an organic group, in which what changes is the group that leaves", "Si(OH)₃–C₂H₅ with each etchant"], "structures_ang": {"the separate cluster": ["C 0.640 1.720 -0.359", "C -0.434 0.664 -0.672", "Si -0.291 -0.899 0.307", "O -0.434 -0.674 1.936", "O 1.170 -1.565 -0.078", "O -1.525 -1.962 0.047", "H 0.486 2.636 -0.952", "H 0.624 2.011 0.705", "H 1.652 1.346 -0.582", "H -1.442 1.075 -0.488", "H -0.408 0.397 -1.744", "H 0.178 -0.059 2.366", "H 1.438 -2.386 0.362", "H -1.655 -2.305 -0.849"], "the reactants' complex": ["C -0.870 -3.224 1.798", "C -0.120 -2.925 0.489", "Si 0.016 -1.131 0.070", "O 0.961 -0.950 -1.244", "O -1.475 -0.423 -0.140", "O 0.706 -0.239 1.288", "O 0.453 2.982 -0.871", "O 2.087 2.076 0.855", "O 0.866 1.297 -2.843", "O -1.851 2.277 -0.049", "H -0.911 -4.307 1.996", "H -1.907 -2.854 1.764", "H -0.379 -2.749 2.663", "H 0.905 -3.335 0.528", "H -0.613 -3.430 -0.361", "H 0.924 -0.139 -1.804", "H -2.121 -0.856 -0.719", "H 0.291 -0.251 2.165", "H -0.490 2.739 -0.515", "H 1.132 2.670 -0.153", "H 0.610 2.396 -1.677", "H 2.131 2.596 1.673", "H 1.645 1.226 1.099", "H 0.153 1.257 -3.502", "H 1.679 1.452 -3.352", "H -1.783 1.291 -0.023", "H -2.036 2.552 0.863"], "saddle 1": ["C -0.109 -3.231 0.137", "C 0.937 -2.111 0.122", "Si 0.537 -0.794 -1.349", "O 0.876 -1.629 -2.700", "O -1.032 -0.441 -1.328", "O 1.612 0.399 -1.274", "O 0.133 -0.023 1.647", "O -2.097 1.088 0.560", "O 1.405 2.202 0.664", "O -0.951 3.560 0.241", "H -0.544 -3.408 -0.858", "H -0.930 -2.972 0.821", "H 0.343 -4.174 0.477", "H 1.828 -2.325 -0.502", "H 1.492 -2.086 1.085", "H 0.225 -2.246 -3.068", "H -1.474 0.136 -0.644", "H 1.576 1.112 -0.576", "H -1.060 3.966 -0.634", "H 0.701 0.776 1.533", "H 0.573 -1.044 0.689", "H -1.825 2.031 0.452", "H -3.049 1.083 0.744", "H 0.638 2.808 0.516", "H -0.778 0.307 1.457", "H 2.159 2.757 0.914", "H -1.186 4.258 0.874"], "intermediate 1": ["C -1.713 -0.290 -2.002", "C -0.252 -0.402 -1.590", "Si 0.243 -1.250 1.013", "O 0.354 -2.821 0.937", "O -1.174 -0.716 1.421", "O 1.576 -0.418 1.076", "O 2.510 -4.123 0.479", "O 1.775 2.089 1.072", "O -0.412 3.045 -0.287", "O -1.952 1.669 1.498", "H -2.025 -1.148 -2.618", "H -1.869 0.627 -2.592", "H -2.374 -0.240 -1.124", "H 0.072 0.457 -0.987", "H 0.439 -0.477 -2.444", "H 1.232 -3.315 0.752", "H -2.890 1.722 1.257", "H 1.639 0.624 1.098", "H -1.485 0.280 1.450", "H 3.182 -3.979 1.166", "H -0.079 -1.369 -1.052", "H 1.724 2.460 1.967", "H 1.012 2.481 0.578", "H -0.478 2.736 -1.206", "H 2.939 -3.852 -0.350", "H -0.523 4.008 -0.332", "H -1.469 2.203 0.819"], "held point 1": ["C -0.938 -1.077 2.715", "C -0.480 -1.819 1.461", "Si -0.749 1.082 -1.080", "O -0.234 1.198 -2.565", "O 0.168 1.393 0.154", "O -2.260 0.726 -0.908", "O -3.630 0.597 1.191", "O 2.312 0.861 -2.716", "O 2.586 1.987 -0.199", "O 1.429 -1.429 -1.617", "H -1.963 -1.365 3.003", "H -0.284 -1.294 3.576", "H -0.924 0.015 2.562", "H -0.485 -2.911 1.613", "H -1.141 -1.608 0.604", "H 2.809 0.889 -3.548", "H 1.184 1.637 0.053", "H -2.800 0.685 -0.016", "H 1.801 -1.787 -0.796", "H -3.950 1.472 1.468", "H 0.543 -1.529 1.172", "H -3.108 0.267 1.942", "H 2.235 -0.089 -2.448", "H 2.748 1.654 -1.112", "H 0.773 1.168 -2.746", "H 3.187 1.485 0.375", "H 1.169 -2.206 -2.134"], "the products' complex": ["C 0.661 -2.388 -0.835", "C -0.054 -1.286 -1.615", "Si -0.734 -0.151 2.453", "O -1.290 0.154 3.955", "O -1.232 -1.686 2.213", "O -1.378 0.873 1.320", "O -0.764 1.951 -2.819", "O 0.869 0.073 2.390", "O 2.196 0.798 0.091", "O 0.066 2.187 -0.418", "H -0.053 -3.133 -0.443", "H 1.216 -1.976 0.024", "H 1.384 -2.930 -1.467", "H -0.765 -0.740 -0.975", "H -0.620 -1.695 -2.467", "H -1.120 1.021 4.350", "H -0.968 -2.147 1.403", "H -2.325 0.821 1.115", "H -0.562 1.719 0.219", "H -1.171 1.085 -2.986", "H 0.660 -0.549 -2.015", "H 2.392 0.078 -0.533", "H 1.345 0.284 1.553", "H 0.949 1.697 -0.326", "H -1.451 2.602 -3.041", "H 3.037 1.264 0.234", "H -0.286 2.073 -1.380"], "saddle 2": ["C 2.504 -0.388 1.066", "C 2.033 0.019 -0.336", "Si 0.631 -1.300 -0.959", "O -0.453 -1.523 0.188", "O 1.504 -2.639 -1.219", "O -0.002 -0.765 -2.351", "O -2.276 1.017 -1.884", "O -2.682 -0.218 0.599", "O -0.133 1.692 -0.248", "O -1.456 1.627 2.203", "H 3.568 -0.144 1.193", "H 2.385 -1.465 1.256", "H 1.926 0.155 1.827", "H 2.330 1.069 -0.551", "H 2.611 -0.425 -1.171", "H -1.308 -1.009 0.327", "H 1.797 -3.206 -0.488", "H 0.516 -0.717 -3.170", "H -0.898 1.582 -0.864", "H -2.634 0.538 -1.106", "H -1.708 0.360 -2.325", "H -2.416 0.451 1.274", "H -3.394 -0.744 0.994", "H 0.961 0.616 -0.389", "H -0.530 1.690 0.653", "H -1.005 1.272 2.986", "H -1.869 2.454 2.497"], "intermediate 2": ["C 2.299 -1.316 -0.132", "C 2.260 0.138 0.310", "Si 0.519 0.979 1.917", "O 1.385 2.227 2.387", "O -0.798 1.409 1.187", "O 0.484 -0.398 2.713", "O -2.533 1.640 -1.899", "O -2.652 -0.050 0.351", "O -0.224 0.168 -2.302", "O -1.196 -1.920 -0.837", "H 1.751 -1.962 0.568", "H 3.346 -1.654 -0.162", "H 1.866 -1.437 -1.134", "H 2.726 0.278 1.297", "H 1.188 0.504 0.228", "H 2.231 2.157 2.862", "H -1.576 0.783 0.881", "H 1.224 -0.753 3.236", "H -2.810 1.100 -1.130", "H -0.032 0.038 -3.242", "H -3.226 1.509 -2.563", "H -3.289 -0.357 1.016", "H -2.211 -0.860 -0.040", "H -1.670 -2.547 -1.404", "H -1.027 0.743 -2.276", "H -0.789 -1.260 -1.455", "H 2.754 0.842 -0.376"], "saddle 3": ["C 2.551 -1.176 -0.641", "C 2.367 -0.042 0.352", "Si 0.351 0.663 1.836", "O 1.378 1.724 2.468", "O -0.822 1.502 1.195", "O 0.136 -0.692 2.657", "O -2.747 1.422 -2.320", "O -2.957 0.369 0.251", "O -0.379 0.023 -2.414", "O -0.662 -1.046 0.057", "H 2.006 -2.077 -0.326", "H 3.622 -1.427 -0.694", "H 2.212 -0.890 -1.646", "H 2.669 -0.333 1.367", "H 1.261 0.234 0.290", "H 2.177 1.455 2.949", "H -1.684 1.103 0.845", "H 0.693 -0.892 3.429", "H -3.000 1.082 -1.434", "H -0.355 -0.582 -3.170", "H -3.449 1.121 -2.917", "H -3.711 0.242 0.849", "H -2.490 -0.492 0.193", "H -0.291 -1.938 0.124", "H -1.233 0.515 -2.499", "H -0.517 -0.759 -0.884", "H 2.876 0.893 0.081"]}, "run_times": ["search by a learned potential (OrbMol-v2) plus a model of solvation (27 atoms): 1,016 s on 32 vCPUs (AMD EPYC).", "convergence of saddles, with the descents to their ends, by B3LYP-D4 in C-PCM water, in PySCF, 7 runs (27 atoms): 388 to 1,026 s each on 8 vCPUs (AMD EPYC, Intel Xeon).", "relaxation of the lowest candidates by B3LYP-D4 in C-PCM water, in PySCF, 4 runs (27 atoms): 316 to 521 s each on 8 vCPUs (AMD EPYC, Intel Xeon).", "vibrations by B3LYP-D4 in C-PCM water, in PySCF, 8 runs (27 atoms): 531 to 774 s each on 16 vCPUs (AMD EPYC, Intel Xeon).", "def2-TZVPD single points in PySCF, in four functionals in SMD water, and in ωB97M-V also in C-PCM and a vacuum, 14 runs (3 to 27 atoms): 18 to 993 s each on 4 vCPUs (AMD EPYC, Intel Xeon).", "search by a learned potential (OrbMol-v2) plus a model of solvation, 2 runs (13 to 14 atoms): 41 to 310 s each on 16 vCPUs (AMD EPYC).", "relaxation of the lowest candidates by B3LYP-D4 in C-PCM water, in PySCF, 5 runs (3 to 14 atoms): 17 to 283 s each on 4 vCPUs (AMD EPYC).", "vibrations by B3LYP-D4 in C-PCM water, in PySCF, 5 runs (3 to 14 atoms): 7 to 246 s each on 4 vCPUs (AMD EPYC, Intel Xeon).", "search by a learned potential (OrbMol-v2) plus a model of solvation, 3 runs (3 to 9 atoms): 10 to 208 s each on 4 vCPUs (AMD EPYC)."]}